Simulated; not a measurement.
{"formula": "BaNi2In5", "space_group": "Immm", "property": "plasma frequency and Fermi velocity", "method": {"name": "r²SCAN", "program": "The DFT code and BoltzTraP2 26.3.1", "known_error": "In our tests on 28 metals, its plasma frequencies missed the measured ones by 13% in the median and were mostly too high, most of all in the magnets Fe and FeSn, at 1.7 and 2.6 times the measured."}, "notes": ["BoltzTraP2 interpolated the bands from 537 irreducible k-points. The sums over the Fermi surface are at 300 K, without spin–orbit coupling. The plasma frequency is Drude's, unscreened. All electrons are taken to have one mean free path λ, which isn't calculated. Correlations that make electrons heavier are left out."], "structure": {"cell": {"a": 4.414, "b": 7.619, "c": 10.897}, "sites": [["Ba", "2a", 0, 0, 0], ["Ni", "4j", 0.5, 0, 0.2715], ["In", "2d", 0.5, 0, 0.5], ["In", "8l", 0, 0.196, 0.3381]], "relaxed_in": "r²SCAN", "starting_structure": "a calculated one from the Alexandria database"}, "values": {"plasma_frequency_eV": 4.18, "rms_fermi_velocity_1e5_m_per_s": 7.05, "resistivity_times_mean_free_path_1e-16_ohm_m2": 21.3, "lowest_plasma_frequency_eV": 3.6, "highest_plasma_frequency_eV": 4.9, "resistivity_times_mean_free_path_along_best_axis_1e-16_ohm_m2": 15.7, "resistivity_times_mean_free_path_along_worst_axis_1e-16_ohm_m2": 27.4}, "ground_state": {"method": "r²SCAN", "program": "dft", "energy_above_hull_meV_per_atom": 28, "magnetic_order": "none"}, "notes_on_the_results": {"notes": ["The plasma frequency is 4.90 eV along a, 3.92 along c and 3.60 along b, with a root mean square of 4.18. On their own k-mesh, these sums have 0.31 states per eV and atom at the Fermi level.", "The resistivity times λ is 15.7 × 10⁻¹⁶ Ω m² along a, 24.7 along c and 27.4 along b, with a harmonic mean of 21.3."]}, "run_times": {"this_property": ["r²SCAN single point with band energies (8 atoms, 288 k-points, bands at 78 k-points): 23 s on 4 vCPUs (AMD EPYC).", "r²SCAN single point with band energies, 4 runs (8 atoms, 288 k-points): from 16 s (bands at 188 k-points) to 24 s (bands at 537 k-points) on 16 vCPUs (AMD EPYC), summing to 79 s.", "BoltzTraP2, band interpolation and Boltzmann transport, 3 runs (8 atoms, 5 bands): from 7 s (78 irreducible k-points) to 9 s (537 irreducible k-points) on 4 vCPUs (AMD EPYC), summing to 24 s.", "Together these used 24 vCPU-minutes."]}}